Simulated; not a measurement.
{"fragment": "SiH2CH3", "formula": "SiCH5", "covered_by": "acac*, 3 in the cell, or 1.9 a nm²", "abbreviations": {"acac": "acetylacetonate, C5H7O2"}, "face": "NiSi(111)", "about": "Part of a network of reactions for the thermal atomic layer deposition of NiSi on itself. The slab was cut from the crystal at rev-vdW-DF2's lattice (a = 5.156, b = 3.364, c = 5.600 Å), and is 8.2 Å thick, with its lowest 57% of atoms held and Ni and Si outermost. In rev-vdW-DF2 it had the lowest surface energy, by only 1 to 3%, of 39 endings of 9 low-index faces that aren't polar, each in its smallest cell, at chemical potentials midway between those of the film's equilibria with its two neighbouring solids. In rev-vdW-DF2's tests of this slab with Cl, CO and an adatom, a finer k-mesh than the energies' moved an energy of adsorption by up to 0.01 eV (0.8%), a wider cell (where the site was the same) by 0.009 eV (0.7%), and more held layers by 0.03 eV (2.3%), where the percentages are of those energies' mean size.", "method": "Plane-wave PAW DFT in our DFT code. rev-vdW-DF2 made the structures and vibrations, from starts that learned potentials proposed, and r²SCAN+rVV10, optB88-vdW and RPBE are single points on those structures. optB88-vdW is close kin to rev-vdW-DF2, so their agreement shows little. RPBE has no dispersion, so it binds large fragments too weakly, to the slab and to each other. A star marks what is adsorbed. Energies are electronic, with no zero-point energy unless they say so. PET-MAD ran with D3 dispersion. The slab is Ni56Si64, with its lowest 68 atoms held, in a cell of 1.54 nm² by 25 Å, with a dipole correction. Its k-mesh is 2×2 shifted for structures and 3×3 shifted for energies, which are extrapolated from a Gaussian smearing of 0.2 eV. Each energy had a search for lower electronic states. rev-vdW-DF2's also tested for a magnet, and the other methods have spin only where it found one. In a bond or a structure the slab's atoms are marked (s) and the layer's (l), and z is from the slab's highest atom under the layer alone. Atoms count as bonded within 1.22 times the sum of their covalent radii plus 0.1 Å, and hollows of different stacking aren't told apart. Wavenumbers are with the slab held still, so by the reduced mass the stretch of a bond to one of its atoms is too low, by up to about half where that atom is much the lighter. The layer is held still too, so the stretch of a heavy atom's bond to one of its light atoms can be several times too low. The layer's copies are spectators, and whatever the equation names is added to them. Every structure has that same count, which stay whole on the slab but are arranged anew, and its energy is taken against the layer alone, as its own search arranged it, which needn't be the lowest way. What is added can squeeze the spectators into the rest of a small cell, which can cost more than on a wide face at this coverage. Only a metal atom that is added, bare or in a complex, may bond to spectators, and not if one of its ligands is their like. Any other bond to one counts as another species, and so as another step. Whether such a layer would form, or last at a process's temperature, isn't tested here.", "the_layer_alone_in_rev-vdW-DF2": {"copies_by_their_bonds": {"C to 1 Ni; C to 1 Si; O to 1 Si (×2)": 2, "C to 1 Si (×2); O to 1 Ni; O to 1 Si": 1}}, "known_errors": ["Against 9 binding energies of H, O and small molecules on Ru, Rh and Ir, derived from measurements, the mean absolute error was 0.33 eV (29% of the mean size) in rev-vdW-DF2, 0.49 (43%) in r²SCAN+rVV10, 0.33 (29%) in optB88-vdW and 0.29 (25%) in RPBE. In rev-vdW-DF2, all of them were too strong. RPBE's error is mostly that of NH₃ and two alkanes, which it binds too weakly or not at all. In rev-vdW-DF2, 7 differences between them of over 0.2 eV (0.61 on average) were 25% off, and 100% had the right sign. So rev-vdW-DF2 missed our pass mark (0.2 eV and 25%, with differences under 50% off and 85% right in sign). Trends between faces are barely tested. No measured case had a halogen, a precursor or a large ligand, or was on Mo or a compound.", "That check is of clean faces. Among spectators only two values were checked, water's binding among O on Ru and CO's barrier to burning among O on Rh (with 0.44 of a layer, against the measured 0.5), and the mean absolute error was 0.18 eV (20% of the mean size) in rev-vdW-DF2, 0.33 (37%) in r²SCAN+rVV10, 0.18 (21%) in optB88-vdW and 0.27 (30%) in RPBE. These are too few for a pass.", "A lower arrangement may exist. A fragment that is no step's reactant has seldom had such a start.", "Of 161 random states and tops on covered faces, a search twice as long from another seed found one lower by over 0.1 eV for 29 (18%), by 1.12 eV at most, and only a higher one for 25. It found one for 1 of the 2 that had none.", "In 14 random cases with no spin in the narrower cells, VASP's r²SCAN+rVV10 gave the saddles' heights over their two ends within 0.008 eV of this program's on average (1.0% of their mean size), and 0.04 eV at worst."], "search": "The learned potential PET-MAD relaxed 64 starts, and then 32 changes to the lowest. Some were set aside, as it bonded to a spectator (2 starts). Another learned potential relaxed the lowest again. DFT relaxed 2 of the proposed structures.", "reaction": "CH4(g) + SiH4(g) → SiH2CH3* + 1.5 H2(g)", "its_energy_eV": {"covered": {"rev-vdW-DF2": -0.56, "r²SCAN+rVV10": -0.7, "optB88-vdW": -0.55, "RPBE": 0.27, "range": "0.97 eV, 187% of their mean size (0.15 eV without RPBE)", "signs": "differ, but only by RPBE's"}, "clean": {"rev-vdW-DF2": -0.72, "r²SCAN+rVV10": -0.8, "optB88-vdW": -0.75, "RPBE": -0.15}}, "rise_from_the_clean_face_eV": {"rev-vdW-DF2": 0.16, "r²SCAN+rVV10": 0.1, "optB88-vdW": 0.21, "RPBE": 0.42, "range": "0.32 eV, 144% of their mean size (0.11 eV without RPBE)", "signs": "agree"}, "in_rev-vdW-DF2": {"bonded": "Si to 1 Ni and 1 Si; H to 1 Ni", "bonded_on_the_clean_face": "Si to 1 Si", "bonds_to_the_slab_Å": {"Si5–Si(s)": [2.3], "Si5–Ni(s)": [2.6], "H6–Ni(s)": [1.7]}, "own_bonds_Å": {"C1–H2": 1.1, "C1–H3": 1.1, "C1–H4": 1.1, "C1–Si5": 1.88, "Si5–H6": 1.6, "Si5–H7": 1.5}, "bader_charge_e": -0.04, "bader_charges_e": {"C1": -0.72, "H2": 0.01, "H3": 0.03, "H4": 0.03, "Si5": 1.81, "H6": -0.56, "H7": -0.65}, "work_function_eV": {"the_layer_alone": 3.85, "with_it": 3.69}, "wavenumbers_cm-1": "68 82 101 159 193 301 459 629 675 703 781 859 1208 1229 1394 1397 1582 2114 2937 3017 3019", "to_the_nearest_spectators_Å": ["H7–H(l) 2.33", "Si5–H(l) 3.00", "Si5–H(l) 3.08"], "structure_Å": "C1 0.00 0.00 3.05; H2 -0.17 -0.51 4.01; H3 -0.95 0.06 2.50; H4 0.33 1.03 3.25; Si5 1.30 -0.93 2.06; H6 0.63 -2.30 1.60; H7 2.38 -1.44 2.97; Ni(s) 0.78 -2.29 -0.10; Si(s) 2.11 -0.32 -0.01; H(l) 3.95 -2.93 2.10; H(l) 3.14 1.37 2.60; H(l) 1.73 -3.89 2.80"}, "notes": ["Some of the clean face's values are from a cell of another width."], "run_times": ["a search for a fragment's layers with the learned potential PET-MAD (190 atoms): 1,984 s on 16 vCPUs (AMD EPYC).", "anneals by molecular dynamics, and relaxations with a learned potential, and not DFT (162 atoms): 159 s on one shared H100.", "relaxations with a learned potential, and not DFT, 2 runs (162 to 169 atoms): 2 to 3 s each on one shared H100.", "rev-vdW-DF2 relaxation of a slab in our DFT code, 6 runs (162 to 169 atoms): 160 to 664 s each on 16 vCPUs (AMD EPYC, Intel Xeon).", "rev-vdW-DF2 single point on a slab in our DFT code, with a search for lower electronic states, 4 runs (162 to 169 atoms): 59 to 921 s each on 16 vCPUs (AMD EPYC).", "a search for a fragment's poses with the learned potential PET-MAD (127 atoms): 228 s on 16 vCPUs (AMD EPYC).", "a search for a fragment's poses among spectators with the learned potential PET-MAD (169 atoms): 731 s on 16 vCPUs (Intel Xeon).", "r²SCAN+rVV10 single point on a slab in our DFT code, with a search for lower electronic states, 2 runs (162 to 169 atoms): 265 to 350 s each on 16 vCPUs (AMD EPYC).", "optB88-vdW single point on a slab in our DFT code, with a search for lower electronic states, 2 runs (162 to 169 atoms): 77 to 85 s each on 16 vCPUs (AMD EPYC).", "RPBE single point on a slab in our DFT code, with a search for lower electronic states, 2 runs (162 to 169 atoms): 61 to 78 s each on 16 vCPUs (AMD EPYC).", "rev-vdW-DF2 force constants of an adsorbate by finite differences in our DFT code, 2 runs (169 atoms): 484 to 723 s each on 16 vCPUs (AMD EPYC)."]}